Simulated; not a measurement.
{"formula": "Nb2Te2S", "space_group": "P2_1/m", "property": "orbital make-up of the electronic states", "method": {"name": "r²SCAN, with Löwdin's projections of the states", "program": "our DFT code", "known_error": "In our tests on 61 crystals, our DFT code and VASP agreed within 0.05 eV on a centre and 1 point on a share nine times in ten, but another choice of orbitals often changes a share by 10 to 60% of itself, and typically moves a centre by 0.1 eV, or by 0.3 for an early metal's d and 0.7 for a metal's p."}, "notes": ["Our DFT code projects the states on free atoms' orbitals, made orthogonal by Löwdin's method, and our own script averages over energy, so counts and shares are approximate.", "A shell's centre is the mean energy of the middle 80% of its filled states, over all its element's atoms, and its marks are the means around their 10% and 90% points. Its count includes its share of the bonds, so a formally empty shell has one too.", "Energies are from the Fermi level, and states are counted down to −17 eV. A shell may have gaps between its marks, so its centre is a mean and needn't be a level. Weight in a distant band can pull a mark far out, and the centre too.", "Densities of states are of both spins, and are converged to about 5%, except beside narrow peaks and in dips. Those at the Fermi level are averaged over about 0.1 eV, so beside a steep edge they take in its tail.", "The rest of the states lies in shells that aren't named, such as most elements' outer s, or in no orbital, as between the atoms. Most metals' empty p shells aren't projected on, so their neighbours' counts and shares take in part of that weight.", "These states are calculated without spin–orbit coupling, which would split Te 5p."], "values": {"filled_shells": {"Nb 4d": {"electrons_per_atom": 4.3, "centre_eV": -2.57, "lower_mark_eV": null, "upper_mark_eV": -0.4}, "Te 5s": {"electrons_per_atom": 1.7, "centre_eV": -11.71, "lower_mark_eV": -12.5, "upper_mark_eV": -8.6}, "Te 5p": {"electrons_per_atom": 4.2, "centre_eV": -3.41, "lower_mark_eV": -5.5, "upper_mark_eV": -1.5}, "S 3p": {"electrons_per_atom": 4.4, "centre_eV": -4.12, "lower_mark_eV": -5.6, "upper_mark_eV": -2.1}}, "states_at_the_fermi_level_per_eV_per_atom": 0.37, "mean_states_per_eV_per_atom_in_ranges_from_the_fermi_level": {"−1.5 to 0 eV": 0.61, "−0.3 to 0 eV": 0.48, "0 to 0.3 eV": 0.41, "0 to 1.5 eV": 0.43}, "shares_at_the_fermi_level_percent": {"Nb 4d": 71, "Te 5p": 17, "S 3p": 8, "Te 5s": 1, "the rest": 4}, "states_at_the_fermi_level_per_eV_per_atom_of_its_element": {"Nb 4d": 0.66, "Te 5s": 0.005, "Te 5p": 0.16, "S 3p": 0.14}}, "structure": {"cell": {"a": 6.863, "b": 3.588, "c": 9.593, "beta": 101.96}, "sites": [["Nb", "2e", 0.1094, 0.25, 0.1152], ["Nb", "2e", 0.3274, 0.25, 0.5056], ["Te", "2e", 0.5221, 0.25, 0.2807], ["Te", "2e", 0.9742, 0.25, 0.6608], ["S", "2e", 0.7577, 0.25, 0.0083]], "relaxed_in": "r²SCAN", "starting_structure": "a calculated one, made by putting other elements into a structure from the Materials Project or the Crystallography Open Database and relaxing it with the learned potential PET-OMat"}, "ground_state": {"method": "r²SCAN", "program": "our DFT code", "energy_above_hull_meV_per_atom": 37, "magnetic_order": "none"}, "notes_on_the_results": {"notes": ["Part of Nb 4d lies far down, among the s bands, which pull its lower mark down to −7.1 eV, so that isn't given as a value.", "Within 1.5 eV of the Fermi level the density of states, per eV and atom and averaged over about 0.1 eV, is highest (0.77) at +1.20 eV. Within 1.5 eV of the Fermi level it is lowest (0.24) at +0.80 eV."]}, "run_times": {"this_property": ["Our DFT code, r²SCAN single point with density of states (10 atoms, 240 k-points, 1,260-point k-mesh for the density of states): 37 s on 16 vCPUs (AMD EPYC)."]}}